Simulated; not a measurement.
{"formula": "Ti4InGaN2", "space_group": "P-6m2", "property": "surface energy and work function", "of": {"face": "(1 0 -1 1)", "terminations": ["Ti, with N at 1.07 Å beneath it as cut", "Ga, with Ti at 0.45 Å and N at 1.10 Å beneath it as cut"]}, "method": {"name": "r²SCAN on a slab", "program": "dft", "known_error": "In our r²SCAN tests, work functions were 0.2 eV too low on average and up to 0.7 (37 faces of 16 crystals), and five elements' mean surface energies within 21% of measurement; compounds' are untested."}, "notes": ["The surface stress is rough: in our test on one face of a metal, it went from 0.8 to 1.9 N/m with the mesh and the thickness.", "The cut isn't flat, but goes round some atoms.", "The cut breaks 28.5 Ti–Ti (2.87 to 3.03 Å), 9.5 Ti–N (2.08 to 2.09 Å), 7.1 Ti–In (2.97 Å), 4.7 Ga–Ga (3.03 Å), 4.7 In–In (3.03 Å) and 4.7 Ti–Ga (2.77 Å) bonds per nm², for the two new faces together.", "The slab's two sides differ, so its energy and stress are their means, and any pair of numbers is in the order of the terminations.", "The slab is bare and stoichiometric. A learned potential (PET-OMat) chose its cut and starting positions, from which r²SCAN relaxed it, with its middle held. A reconstruction may have been missed, and no other thickness was tried."], "values": {"mean_surface_energy_J_per_m2": 1.8, "work_function_eV": [3.42, 4.02], "mean_tensile_surface_stress_averaged_over_directions_N_per_m": 2.0, "outer_atoms_move_out_from_slab_middle_A": [{"Ti": -0.28}, {"Ga": -0.2}]}, "structure": {"cell": {"a": 3.033, "c": 13.642}, "sites": [["Ti", "2g", 0, 0, 0.3426], ["Ti", "2h", "1/3", "2/3", 0.176], ["In", "1a", 0, 0, 0], ["Ga", "1d", "1/3", "2/3", 0.5], ["N", "2i", "2/3", "1/3", 0.2587]], "relaxed_in": "r²SCAN", "starting_structure": "a calculated one from the Open Quantum Materials Database", "slab": {"atoms": 32, "thickness_A": 10.3, "surface_cell": {"a": 3.03, "b": 13.97, "gamma": 83.8}}}, "ground_state": {"method": "r²SCAN", "program": "dft", "energy_above_hull_meV_per_atom": 4, "magnetic_order": "none"}, "notes_on_the_results": {"notes": ["Another cut of this face gives 1.84 J/m², as the mean of its two sides."]}, "run_times": {"this_property": ["The learned potential PET-OMat, first guess at the structure, which DFT may not use (8 atoms): 9 s on 4 vCPUs (AMD EPYC).", "The learned potential PET-OMat, screening and relaxations of candidate slabs, 3 runs (at most 112 atoms): from 72 s (1 face) to 3.6 min (13 faces) on 16 vCPUs (AMD EPYC), summing to 6.2 min.", "r²SCAN relaxation in a fixed cell (8 atoms, 144 k-points, cell with vacuum, 4 steps): 26 s on 4 vCPUs (Intel Xeon).", "r²SCAN relaxation in a fixed cell, 4 runs (cell with vacuum): from 12 s (16 atoms, 84 k-points, 4 steps) to 1.8 min (32 atoms, 36 k-points, 6 steps) on 16 vCPUs, summing to 4.9 min.", "r²SCAN single point, 4 runs (8 atoms): from 36 s (1,620 k-points) to 6.1 min (1,872 k-points) on 4 vCPUs (Intel Xeon), summing to 12 min.", "r²SCAN single point, 5 runs: from 26 s (16 atoms, 990 k-points) to 2.0 min (32 atoms, 72 k-points, cell with vacuum) on 16 vCPUs (Intel Xeon), summing to 5.7 min.", "Together these used 5.3 vCPU-hours.", "These runs were for 5 cuts of its faces together."]}}